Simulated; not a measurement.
{"formula": "Li3TbY2Se6", "space_group": "C2/m", "property": "effective masses", "method": {"name": "r²SCAN without spin–orbit coupling or phonons, as the bare bands' conductivity masses, averaged over each edge's carriers at 300 K", "program": "Our DFT code and BoltzTraP2 26.3.1", "known_error": "We have no test with 4f electrons in the core, and in our tests against HSE06 with spin–orbit coupling, r²SCAN's mean masses were 8% off for the electrons of 12 semiconductors and 13% off for the holes of nine, which were mostly too light."}, "notes": ["A carrier's mass is the harmonic mean over directions.", "The distance to the next band is the least at one k-point, among the states within 0.1 eV of the edge.", "Real 4f levels, which are left out, can lie within the gap, and then take the place of a band edge.", "Coordinates of k are in the reciprocal axes of the conventional cell.", "The remaining notes are on the crystal's structure and ground state.", "Tb is calculated as trivalent, with its 4f electrons held in the core, so their moment and levels are left out. Its PAW file is pslibrary's, regenerated with an added f projector that was set by agreement with VASP.", "The gap in r²SCAN is typically 20 to 30% too narrow, by our tests."], "structure": {"cell": {"a": 7.043, "b": 12.2, "c": 6.905, "beta": 109.88}, "sites": [["Li", "2a", 0, 0, 0], ["Li", "4g", 0, 0.333, 0], ["Tb", "2d", 0, 0.5, 0.5], ["Y", "4h", 0, 0.1667, 0.5], ["Se", "4i", 0.2499, 0, 0.752], ["Se", "8j", 0.249, 0.167, 0.2482]], "relaxed_in": "r²SCAN", "starting_structure": "a calculated one from the Alexandria database"}, "values": {"electron_mass_mₑ": 0.46, "electron_masses_by_direction_mₑ": {"along b": 0.42, "along a": 0.43, "normal to the ab plane": 0.55}, "electron_density_of_states_mass_mₑ": 1.2, "effective_density_of_conduction_states_at_300_K_per_cm3": 3.2e+19, "conduction_bottom_at": "zone-boundary point k = (0.5, 0.5, −0.5)", "distance_to_the_next_conduction_band_eV": 0.54, "hole_mass_mₑ": 0.77, "hole_masses_by_direction_mₑ": {"normal to the ab plane": 0.35, "along a": 1.9, "along b": 1.9}, "hole_density_of_states_mass_mₑ": 2.1, "effective_density_of_valence_states_at_300_K_per_cm3": 7.5e+19, "valence_top_at": "Γ", "distance_to_the_next_valence_band_eV": 0.05}, "ground_state": {"method": "r²SCAN", "program": "our DFT code", "energy_above_hull_meV_per_atom": 0, "magnetic_order_without_4f_moments": "none"}, "run_times": {"this_property": ["Our DFT code, r²SCAN single point with band energies, 6 runs (12 atoms, 36 k-points): from 5 s (bands at 64 k-points) to 34 s (bands at 320 k-points) on 16 vCPUs, summing to 1.9 min.", "Our DFT code, r²SCAN single point with band energies (12 atoms, 36 k-points, bands at 1 k-point): 11 s on 4 vCPUs (Intel Xeon).", "BoltzTraP2, band interpolation and Boltzmann transport (12 atoms, 5 bands, 708 irreducible k-points): 37 s on 4 vCPUs (AMD EPYC).", "Together these used 33 vCPU-minutes."]}}